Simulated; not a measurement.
{"formula": "Mn2TiGa", "space_group": "P4/mmm", "property": "magnetic ground state among collinear orders", "method": {"name": "r²SCAN", "program": "dft", "known_error": "On metals of V to Ni other than oxides and halides in our tests, it told rightly whether a magnet has a net moment or is an antiferromagnet in 82 of 96, made strong magnets' net moments 14% too large on average, and gave moments to 13 of 22 that have no magnetic order. Its competing phases and elements may have used one too. Put on one zero, their energies agreed within 0.13 meV per atom in nine of ten, but about one magnetic run in fifty ended in another state."}, "notes": ["The moments are spins alone, and a site's is that within a sphere whose radius is about 0.4 of its atom's shortest bond.", "Moments that are too large can reverse the polarisation's sign, as they do in iron.", "In our tests r²SCAN made most magnetic metals' net moments too large, a few by over half. A weak moment can be several times too large, and even a large one may not be real."], "caution": "Some of these results are doubtful; see the notes after them.", "structure": {"cell": {"a": 4.046, "c": 3.321}, "sites": [["Mn", "2e", 0, 0.5, 0.5], ["Ti", "1a", 0, 0, 0], ["Ga", "1c", 0.5, 0.5, 0]], "relaxed_in": "r²SCAN", "starting_structure": "a calculated one from the Open Quantum Materials Database"}, "values": {"magnetic_order": "ferrimagnetic", "kind_of_order_is_decided_in_this_method": true, "net_moment_μB_per_formula_unit": 3.54, "magnetisation_T": 0.76, "site_moments_μB": {"Mn": 2.63, "Ti": -1.11, "Ga": -0.13}, "spin_polarisation_at_fermi_level_percent": -23, "list_of_orders": [{"order": "the ground state's order (spins opposed in all of the Mn–Ti pairs at 2.62 Å, none of the Mn–Mn pairs at 2.86 Å and none at 3.33 Å)", "energy_meV_per_magnetic_atom": 0}, {"order": "spins opposed in 3/4 of the Mn–Ti pairs at 2.62 Å, half of the Mn–Mn pairs at 2.86 Å and none at 3.33 Å (0.7 μB on Ti)", "energy_meV_per_magnetic_atom": 158}, {"order": "spins opposed in all of the Mn–Mn pairs at 2.86 Å and none at 3.33 Å (no moment on Ti)", "energy_meV_per_magnetic_atom": 212}]}, "ground_state": {"method": "r²SCAN", "program": "dft", "energy_above_hull_meV_per_atom": 10}, "notes_on_the_results": {"notes": ["By their coarse meshes of k-points, the list's energies can be several meV off.", "The polarisation is averaged over about 0.1 eV, and is negative since it favours the minority spin.", "This is the lowest state found from 14 collinear starts. The list's distances and energies, per Mn, are from rougher runs with fewer k-points, on the structure relaxed from parallel spins. Some spins of a parallel start turned over by themselves, so there is no relaxed parallel state to compare with. The list leaves out further states, from +213 up."]}}